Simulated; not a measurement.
{"formula": "Zr2Ta2Rh", "space_group": "I4/mmm", "property": "electric field gradients and quadrupole couplings", "method": {"name": "r²SCAN", "program": "dft", "known_error": "In our tests on 74 crystals, 83 quadrupole couplings of various elements lay typically 10% from the measured ones, and within 25% four times in five, though small ones can be far off."}, "notes": ["The gradients are for atoms at rest. Vzz is the tensor's principal value of largest size. A coupling is the size of eQVzz/h, for the isotope's tabulated quadrupole moment Q (Stone, IAEA, INDC(NDS)-0833, 2021).", "Spin–orbit coupling is left out, which can move the gradients at and beside Ta. In our tests it moved some heavy elements' by next to nothing, and Bi's in Bi₂Se₃ by over half."], "caution": "Some of these results are doubtful; see the notes after them.", "values": {"sites": {"Zr": {"Vzz_1e21_V_per_m2": -1.43, "asymmetry": 0.0, "isotope": "91Zr", "quadrupole_coupling_size_MHz": 6.1, "highest_NQR_line_MHz": 1.83}, "Ta": {"Vzz_1e21_V_per_m2": 20.6, "asymmetry": 0.0, "Vzz_axis": "along c", "isotope": "181Ta", "quadrupole_coupling_size_MHz": 1577, "highest_NQR_line_MHz": 338}, "Rh": {"Vzz_1e21_V_per_m2": -6.72, "asymmetry": 0.0}}}, "structure": {"cell": {"a": 3.34, "c": 16.751}, "sites": [["Zr", "4e", 0, 0, 0.4033], ["Ta", "4e", 0, 0, 0.2052], ["Rh", "2a", 0, 0, 0]], "relaxed_in": "r²SCAN", "starting_structure": "a calculated one from the Alexandria database"}, "ground_state": {"method": "r²SCAN", "program": "dft", "energy_above_hull_meV_per_atom": 26, "magnetic_order": "none"}, "notes_on_the_results": {"notes": ["By Löwdin's projections, Ta's d orbitals hold 4.16 electrons, and dxy + dx²−y² − (dxz + dyz)/2 − dz² is +0.03, with z along the axis of Vzz. These counts move charge from anions to cations, so they compare only between sites with like neighbours, and to about 0.03 electron. A positive imbalance makes Vzz more positive, but uneven p orbitals, which aren't counted, often outweigh it.", "At Zr and Rh, a coarser mesh of k-points may change the gradient by up to a quarter, or by 0.04 × 10²¹ V/m² where it is small."]}, "run_times": {"this_property": ["r²SCAN single point with electric field gradients, 2 runs (5 atoms): 18 s (2,048 k-points) and 27 s (4,608 k-points) on 4 vCPUs (AMD EPYC).", "r²SCAN single point (5 atoms, 1,125 k-points): 12 s on 4 vCPUs (AMD EPYC).", "Together these used 3.8 vCPU-minutes."]}}